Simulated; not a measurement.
{"formula": "Ba2IrPt3Sn4", "space_group": "P-4m2", "property": "electric field gradients and quadrupole couplings", "method": {"name": "r²SCAN", "program": "dft", "known_error": "These runs use's own PAW data, which differ from the ground state's."}, "notes": ["The gradients are for atoms at rest. Vzz is the tensor's principal value of largest size. A coupling is the size of eQVzz/h, for the isotope's tabulated quadrupole moment Q (Stone, IAEA, INDC(NDS)-0833, 2021). A site's number counts its element's sites in the structure's order.", "Spin–orbit coupling is left out, which can move the gradients at and beside Ir, Pt and Sn. In our tests it moved some heavy elements' by next to nothing, and Bi's in Bi₂Se₃ by over half."], "caution": "Some of these results are doubtful; see the notes after them.", "values": {"sites": {"Ba": {"Vzz_1e21_V_per_m2": 1.87, "asymmetry": 0.22, "isotope": "137Ba", "quadrupole_coupling_size_MHz": 10.6, "highest_NQR_line_MHz": 5.36}, "Ir": {"Vzz_1e21_V_per_m2": 1.93, "asymmetry": 0.0, "Vzz_axis": "along c", "isotope": "191Ir", "quadrupole_coupling_size_MHz": 38.0, "highest_NQR_line_MHz": 19.0}, "Pt1": {"Vzz_1e21_V_per_m2": 12.9, "asymmetry": 0.0}, "Pt2": {"Vzz_1e21_V_per_m2": -5.56, "asymmetry": 0.21}, "Sn1": {"Vzz_1e21_V_per_m2": -12.1, "asymmetry": 0.0}, "Sn2": {"Vzz_1e21_V_per_m2": -12.0, "asymmetry": 0.0}, "Sn3": {"Vzz_1e21_V_per_m2": 5.53, "asymmetry": 0.37}}}, "structure": {"cell": {"a": 4.695, "c": 10.876}, "sites": [["Ba", "2g", 0, 0.5, 0.2465], ["Ir", "1a", 0, 0, 0], ["Pt", "1b", 0.5, 0.5, 0], ["Pt", "2g", 0, 0.5, 0.6272], ["Sn", "1c", 0.5, 0.5, 0.5], ["Sn", "1d", 0, 0, 0.5], ["Sn", "2g", 0, 0.5, 0.8791]], "relaxed_in": "r²SCAN", "starting_structure": "a calculated one from the Alexandria database"}, "ground_state": {"method": "r²SCAN", "program": "dft", "energy_above_hull_meV_per_atom": 26, "magnetic_order": "none"}, "notes_on_the_results": {"notes": ["At Ir, a coarser mesh of k-points changes the gradient by 11%.", "By Löwdin's projections in the DFT code, Ir's d orbitals hold 8.23 electrons, and dxy + dx²−y² − (dxz + dyz)/2 − dz² is −0.20, with z along the axis of Vzz. These counts move charge from anions to cations, so they compare only between sites with like neighbours, and to about 0.03 electron. A positive imbalance makes Vzz more positive, but uneven p orbitals, which aren't counted, often outweigh it.", "The gradient at Pt1 and Pt2 is what is left of large parts that cancel.", "The gradient at Ir is less sure than the known error says.", "At Ba, Pt1, Pt2, Sn1, Sn2 and Sn3, a coarser mesh of k-points may change the gradient by up to a quarter, or by 0.04 × 10²¹ V/m² where it is small.", "We haven't compared a gradient at Pt1 and Pt2 with measurement, so the known error doesn't cover it."]}, "run_times": {"this_property": ["r²SCAN single point with electric field gradients (10 atoms, 1,620 k-points): 2.3 min on 4 vCPUs (Intel Xeon).", "r²SCAN single point with electric field gradients on a coarser k-mesh as a check (10 atoms, 768 k-points): 70 s on 4 vCPUs (Intel Xeon).", "r²SCAN single point (10 atoms, 384 k-points): 48 s on 4 vCPUs (AMD EPYC).", "Together these used 17 vCPU-minutes."]}}